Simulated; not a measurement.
{"formula": "Ni8Ir2Ge", "space_group": "C2/m", "property": "magnetocrystalline anisotropy and orbital moments", "method": {"name": "r²SCAN with spin–orbit coupling, in the projected form, by second variation, summed by tetrahedra, without the spins' canting", "program": "dft", "known_error": "On 20 ferromagnetic metals in our tests, given their measured structures and orders, it had the measured easy direction for 16 and the anisotropy constant within a factor of two for 10, but another order can reverse its sign. r²SCAN has no unique form for spins that can tilt. On 60 random magnets with small cells, in the DFT code but with smearing, older PAW data and coarser k-meshes, the spin–orbit part in its multicollinear form, which we trust less, differed from the projected form's by a median of 21%, and had the other sign for 6."}, "notes": ["The anisotropy field is 2K/M, the magnetic hardness is √(K/μ₀M²), and the bound on the energy product is for a coercivity as large as that field.", "With so heavy an element, second variation can be a third off a self-consistent result.", "The anisotropy is for 0 K, and includes the dipolar energy. We haven't tested the orbital moments against measurements.", "An element's sites are numbered as they come in the structure.", "The remaining notes are on the crystal's structure and ground state.", "r²SCAN can give a metal moments that are too large, or that the real one lacks, and can choose the wrong order."], "values": {"anisotropy_constant_MJ_per_m3": 1.34, "anisotropy_energy_meV_per_magnetic_atom": 0.11, "easy_axis": "[0.72 0 1]", "hard_axis": "b", "direction_is_clear_of_the_k_point_error": true, "anisotropy_field_T": 7.8, "magnetic_hardness_parameter": 3.0, "bound_on_the_energy_product_kJ_per_m3": 37, "spin_magnetisation_T": 0.43, "orbital_moments_μB": {"spins along [0.72 0 1]": {"Ni1": 0.045, "Ni2": 0.024, "Ni3": 0.029, "Ni4": 0.031, "Ir": 0.063}, "spins along [−0.18 0 1]": {"Ni1": 0.015, "Ni2": 0.023, "Ni3": 0.009, "Ni4": 0.027, "Ir": 0.087}}}, "structure": {"cell": {"a": 12.872, "b": 3.584, "c": 5.687, "beta": 105.86}, "sites": [["Ni", "4i", 0.0877, 0, 0.4497], ["Ni", "4i", 0.1808, 0, 0.9145], ["Ni", "4i", 0.3672, 0, 0.8221], ["Ni", "4i", 0.4548, 0, 0.2744], ["Ir", "4i", 0.2763, 0, 0.3603], ["Ge", "2a", 0, 0, 0]], "relaxed_in": "r²SCAN", "starting_structure": "a calculated one from the Alexandria database"}, "ground_state": {"method": "r²SCAN", "program": "dft", "energy_above_hull_meV_per_atom": 40, "magnetic_order": "ferromagnetic"}, "notes_on_the_results": {"notes": ["Spin–orbit coupling is added to the collinear state by second variation. In r²SCAN the spin moments within atomic spheres are Ni1 0.65, Ni2 0.55, Ni3 0.38, Ni4 0.50, Ir 0.43 μB. The magnetic atoms are taken to be those of Ni1, Ni2, Ni3, Ni4 and Ir.", "The easiest direction is [0.72 0 1]. Spins along [−0.18 0 1] cost 0.106 meV per magnetic atom more, and along b, the hardest, 0.126. The barrier between the first two is K = 1.34 MJ/m³, to within about 0.25 from the k-points and how they are summed.", "In meV per magnetic atom, the energy along [−0.18 0 1] less that along [0.72 0 1] is made of +0.066 from spin–orbit coupling in second variation with smearing, +0.040 from removing the smearing and +0.000 from the dipolar fields between the atoms (without a sample's shape). Half the change in each element's spin–orbit energy is Ni +0.043, Ir −0.035, Ge −0.009. That splits what two elements cause together equally between them, and would add up to the first part if second order were exact. Here the shares add up to −0.001, which is far from it, so they are at best a rough guide to which element causes the anisotropy.", "Orbital moments are means over a site's atoms, projected on orthogonalised (Löwdin) atomic orbitals, in second variation, and positive where parallel to the atom's spin.", "The dipolar part is summed over the spin density of the run without spin–orbit coupling. It leaves out each atom's field on itself, taking an atom to be all the points that lie nearest to it.", "In its projected form, r²SCAN sees the spin density only along the direction that is being tested, so a tilt of the spins away from that direction has no exchange field. Symmetry lets the spins cant when they lie along some of these directions. The projected form leaves out the energy of that canting, which can exceed the whole anisotropy, and reverse its sign.", "The finest k-mesh has 9,072 points. The directions' energies are summed on it by tetrahedra, which have no smearing but converge more slowly with the k-mesh. The density, the spin and orbital moments and the elements' shares have a Gaussian smearing of 0.1 eV. The PAW data and the cutoff, of 627 eV, are the defaults of the DFT code."]}, "run_times": {"this_property": ["r²SCAN single point (11 atoms, 336 k-points, spin-polarised): 72 s on 8 vCPUs (Intel Xeon).", "NumPy and SciPy, dipolar sum over the spin density: 8 s on 8 vCPUs (Intel Xeon).", "r²SCAN single point with force-theorem magnetic anisotropy, continued from the converged state, 2 runs (11 atoms, 336 k-points, spin-polarised): 12 min (2,688-point k-mesh for the non-self-consistent bands) and 32 min (9,072-point k-mesh for the non-self-consistent bands) on 8 vCPUs (Intel Xeon).", "Together these used 6.0 vCPU-hours."]}}